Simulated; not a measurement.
{"formula": "YPTe", "space_group": "Pnma", "property": "relaxed structure and formation energy", "method": {"name": "r²SCAN", "program": "dft", "known_error": "On compounds other than oxides and halides in our tests, it missed measured formation enthalpies by 0.06 eV per atom and volumes by 1.6% on average. Its competing phases and elements may have used any of our builds. Put on one zero, their energies agreed within 0.13 meV per atom in nine of ten, but about one magnetic run in fifty ended in another state."}, "notes": ["A learned potential took the relaxation's first steps, and DFT finished it. No distortion of lower symmetry was looked for, except any that an order of spins or orbitals brings, so the crystal may be unstable against one.", "The values with spin–orbit coupling rest on a further run, with no atom moved. All the others leave it out.", "The hull is built from a list of measured and predicted phases of these elements, in the same method. Most of those were relaxed by a learned potential and then loosely by DFT, which in a few left the potential's cell as it was.", "In our tests the cohesive energies of 22 transition metals missed by 0.4 eV per atom on average, and a compound carries its elements' errors in proportion.", "The formation energy is relative to hcp Y (ferromagnetic in r²SCAN, unlike the real metal; the moments lower that metal by about 40 meV per Y atom), black P (measured enthalpies usually start from red P or else from white P, which lies higher) and trigonal Te."], "caution": "Some of these results are doubtful; see the notes after them.", "values": {"formation_energy_eV_per_atom": -1.304, "energy_above_hull_meV_per_atom": 65, "cohesive_energy_eV_per_atom": 4.56, "band_gap_eV": 0.0, "states_at_fermi_level_per_eV_per_atom": 0.03, "unenhanced_sommerfeld_coefficient_mJ_per_K2_per_mol_of_atoms": 0.06, "density_g_per_cm3": 5.65, "volume_Å3_per_atom": 24.24, "magnetic_order": "none", "formation_energy_with_spin_orbit_eV_per_atom": -1.3, "band_gap_with_spin_orbit_eV": 0.0, "states_at_fermi_level_with_spin_orbit_per_eV_per_atom": 0.03, "dimensions_of_bonding": 3, "is_polar": false, "nearest_neighbours_Å": {"P–P": 2.45, "Y–P": 2.87, "Y–Te": 3.07}, "neighbours": {"Y": "4 P (1 at 2.87, 2 at 3.06 and 1 at 3.23 Å) and 5 Te (2 at 3.07, 2 at 3.11 and 1 at 3.20 Å)", "P": "2 P at 2.45 Å (107° apart) and 4 Y (1 at 2.87, 2 at 3.06 and 1 at 3.23 Å)", "Te": "5 Y (2 at 3.07, 2 at 3.11 and 1 at 3.20 Å)"}, "shortest_distances_of_other_pairs_Å": {"Y–Y": 3.95}, "lowest_mixture_of_other_formulas": [{"formula": "Y2Te3", "space_group": "Fddd", "share_of_atoms": 0.556, "formation_energy_eV_per_atom": -1.698, "structure_is_from": "the Materials Project"}, {"formula": "YP5", "space_group": "P2_1/m", "share_of_atoms": 0.333, "formation_energy_eV_per_atom": -0.655, "structure_is_from": "the Materials Project"}, {"formula": "YP", "space_group": "Fm-3m", "share_of_atoms": 0.111, "formation_energy_eV_per_atom": -1.872, "structure_is_from": "the Materials Project"}], "energy_above_that_mixture_meV_per_atom": 65}, "structure": {"cell": {"a": 7.472, "b": 3.945, "c": 9.866}, "sites": [["Y", "4c", 0.2349, 0.25, 0.1572], ["P", "4c", 0.0841, 0.25, 0.4637], ["Te", "4c", 0.0862, 0.25, 0.8529]], "relaxed_in": "r²SCAN", "before_relaxation": {"source": "a calculated one from the Alexandria database", "space_group": "Pnma", "cell": {"a": 7.444, "b": 3.951, "c": 9.878}, "sites": [["Y", "4c", 0.2354, 0.25, 0.1576], ["P", "4c", 0.0852, 0.25, 0.4641], ["Te", "4c", 0.0876, 0.25, 0.8545]]}}, "notes_on_the_results": {"notes": ["The states at the Fermi level are averaged over about 0.1 eV. Its bands overlap so little that this average may be what gives it most of them, so they and the Sommerfeld coefficient are only rough.", "Through its 4 P and 5 Te, Y shares faces with 4 Y, edges with 8 Y, and corners with 4 Y.", "Another structure of this formula, one built by analogy with a form of YPS, in space group Pnma too, lies 2 meV per atom above the crystal, which counts as a tie, and its volume is about 3% larger.", "No lower state came from starting with parallel spins.", "Any gap is under 0.05 eV, as the valence and conduction bands touch or nearly do.", "With spin–orbit coupling any gap is at most 0.02 eV.", "Its bands, in r²SCAN, touch or overlap only slightly, and that functional can close a real gap."]}, "run_times": {"relaxation_and_ground_state": ["The learned potential PET-MAD, first guess at the structure, which DFT may not use (12 atoms): 11 s on 4 vCPUs (AMD EPYC).", "r²SCAN single point, 5 runs (12 atoms): from 10 s (120 k-points, light settings) to 19 s (192 k-points) on 4 vCPUs (AMD EPYC), summing to 79 s.", "r²SCAN single point (12 atoms, 320 k-points): 11 s on 16 vCPUs (AMD EPYC).", "r²SCAN relaxation (12 atoms, 144 k-points, 7 steps): 14 s on 16 vCPUs (AMD EPYC).", "r²SCAN single point with band energies, 3 runs (12 atoms, 96 k-points): from 8 s (bands at 48 k-points) to 21 s (bands at 472 k-points) on 16 vCPUs (AMD EPYC), summing to 38 s.", "r²SCAN single point with band energies, 2 runs (12 atoms, 96 k-points): 17 s (bands at 22 k-points) and 24 s (bands at 40 k-points) on 4 vCPUs (AMD EPYC).", "r²SCAN single point with density of states (12 atoms, 72 k-points, 576-point k-mesh for the density of states): 11 s on 16 vCPUs (AMD EPYC).", "r²SCAN+SOC single point with density of states (12 atoms, 72 k-points, 576-point k-mesh for the density of states): 2.0 min on 16 vCPUs (AMD EPYC).", "r²SCAN+SOC single point with band energies (12 atoms, 72 k-points, bands at 16 k-points): 15 s on 16 vCPUs (AMD EPYC).", "Together these used 64 vCPU-minutes."]}}